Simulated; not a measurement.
{"formula": "C7H17EuO11", "space_group": "P-1", "property": "relaxed structure and formation energy", "method": {"name": "r²SCAN+rVV10", "program": "dft", "known_error": "On molecular and organic crystals with hydrogen in our tests, none with a Hubbard U, it put 14 formation energies 0.1 eV per atom below their measured enthalpies, and made volumes 5% too small, on average. Its competing phases and elements may have used one too. Put on one zero, their energies agreed within 0.13 meV per atom in nine of ten, but about one magnetic run in fifty ended in another state."}, "notes": ["DFT took every step of the relaxation. No distortion of lower symmetry was looked for, except any that an order of spins or orbitals brings, so the crystal may be unstable against one.", "The hull is built from a list of measured and predicted phases of these elements, in the same method. Most of those were relaxed by a learned potential and then loosely by DFT, which in a few left the potential's cell as it was.", "The formation energy leaves out zero-point energy, which matters with so much hydrogen.", "An organic compound can lie far above the hull and still keep, since its bonds change only over high barriers.", "The groups are judged by their atoms' distances, and leave out bonds to metals.", "A label such as H1 counts that element's sites, in the structure's order.", "Our list of phases has no other structure of this formula, so none was compared.", "r²SCAN puts Eu's filled 4f levels too high, which narrows the gap of a compound of divalent Eu or closes it, and its volume can be 5% too small. It also binds trivalent Eu too weakly, by about 0.6 eV for each Eu atom beyond its usual error, in our test against measurement.", "Beside the open 4f shell of trivalent Ce, Eu or Yb, the gap in r²SCAN+rVV10 usually opens at the 4f levels, and was 4 to 8 times too narrow in our tests on five oxides.", "r²SCAN+rVV10 can choose the wrong magnetic order, or give one to a crystal that really has none."], "caution": "Some of these results are doubtful; see the notes after them.", "values": {"formation_energy_eV_per_atom": -1.0, "energy_above_hull_meV_per_atom": 60, "cohesive_energy_eV_per_atom": 4.54, "band_gap_eV": 0.68, "gap_is_direct": true, "least_direct_gap_eV": 0.68, "density_g_per_cm3": 2.31, "volume_Å3_per_atom": 8.57, "magnetic_order": "ferromagnetic", "kind_of_order_is_decided_in_this_method": false, "net_moment_μB_per_formula_unit": 6.0, "covalent_groups_of_non_metals_per_formula_unit": {"H2O": 5, "C7H7O6": 1}, "dimensions_of_bonding": 2, "is_polar": false, "nearest_neighbours_Å": {"H–O": 0.98, "H–C": 1.09, "C–O": 1.25, "Eu–O": 2.32}, "neighbours": {"Eu": "9 O at 2.32 to 2.53 Å", "H1, H8, H11, H12, H14 and H16": "1 O at 0.98 Å, facing 1 O at 1.78 to 1.95 Å (O–H···O 153 to 177°)", "H2, H5, H6 and H9": "1 O at 0.98 to 0.99 Å, facing 1 O at 1.68 to 1.75 Å (O–H···O 164 to 175°)", "H3, H4, H7, H10, H13, H15 and H17": "1 C at 1.09 to 1.10 Å", "C1, C3 and C6": "2 O at 1.25 to 1.27 Å (119 to 125° apart) and 1 C at 1.50 to 1.52 Å", "C2, C4 and C7": "2 H at 1.09 to 1.10 Å (106 to 108° apart) and 2 C at 1.50 to 1.53 Å (C–C–C 110 to 116°)", "C5": "1 H at 1.09 Å and 3 C (1 at 1.52 and 2 at 1.53 Å)", "O1, O7 and O10": "2 H at 0.98 to 0.99 Å (102 to 105° apart) and 1 Eu at 2.45 to 2.53 Å", "O2, O4, O8 and O9": "1 C at 1.25 to 1.27 Å and 1 Eu at 2.32 to 2.52 Å", "O3": "1 C at 1.27 Å and 2 Eu at 2.41 and 2.52 Å", "O5": "1 C at 1.27 Å", "O6 and O11": "2 H at 0.98 to 0.99 Å (106 to 108° apart)"}, "lowest_mixture_of_other_formulas": [{"formula": "H2O", "space_group": "R-3", "share_of_atoms": 0.667, "formation_energy_eV_per_atom": -1.067, "structure_is_from": "the Materials Project"}, {"formula": "C", "share_of_atoms": 0.176}, {"formula": "EuCO3", "space_group": "Pnma", "share_of_atoms": 0.093, "formation_energy_eV_per_atom": -2.442, "structure_is_from": "the Materials Project"}, {"formula": "Eu(OH)3", "space_group": "P6_3/m", "share_of_atoms": 0.065, "formation_energy_eV_per_atom": -1.885, "structure_is_from": "the Materials Project"}], "energy_above_that_mixture_meV_per_atom": 60}, "structure": {"cell": {"a": 8.046, "b": 8.876, "c": 9.813, "alpha": 86.13, "beta": 72.54, "gamma": 67.62}, "sites": [["Eu", "2i", 0.0689, 0.2869, 0.0979], ["H", "2i", 0.0816, 0.5178, 0.619], ["H", "2i", 0.0936, 0.3444, 0.4095], ["H", "2i", 0.0681, 0.795, 0.448], ["H", "2i", 0.1533, 0.955, 0.4098], ["H", "2i", 0.2046, 0.9333, 0.9886], ["H", "2i", 0.2107, 0.2233, 0.587], ["H", "2i", 0.224, 0.5444, 0.2838], ["H", "2i", 0.244, 0.0401, 0.8597], ["H", "2i", 0.3451, 0.2954, 0.4716], ["H", "2i", 0.3379, 0.8314, 0.1645], ["H", "2i", 0.3564, 0.8523, 0.6766], ["H", "2i", 0.3836, 0.6708, 0.709], ["H", "2i", 0.413, 0.5271, 0.1318], ["H", "2i", 0.4089, 0.2239, 0.2237], ["H", "2i", 0.4329, 0.6107, 0.4052], ["H", "2i", 0.4824, 0.1002, 0.0984], ["H", "2i", 0.4647, 0.7981, 0.3711], ["C", "2i", 0.039, 0.0302, 0.7], ["C", "2i", 0.1171, 0.8679, 0.363], ["C", "2i", 0.1509, 0.6539, 0.1011], ["C", "2i", 0.2757, 0.6134, 0.1961], ["C", "2i", 0.298, 0.7581, 0.2529], ["C", "2i", 0.3547, 0.3865, 0.7912], ["C", "2i", 0.4579, 0.6946, 0.3219], ["O", "2i", 0.0119, 0.3726, 0.3469], ["O", "2i", 0.0185, 0.9117, 0.77], ["O", "2i", 0.0738, 0.5568, 0.0896], ["O", "2i", 0.1248, 0.7798, 0.0298], ["O", "2i", 0.1853, 0.0626, 0.6791], ["O", "2i", 0.2153, 0.3206, 0.5324], ["O", "2i", 0.2576, 0.0176, 0.9556], ["O", "2i", 0.263, 0.5381, 0.7878], ["O", "2i", 0.306, 0.2949, 0.8841], ["O", "2i", 0.3647, 0.1774, 0.1604], ["O", "2i", 0.4528, 0.7433, 0.6746]], "relaxed_in": "r²SCAN+rVV10", "before_relaxation": {"source": "a measured one from the Crystallography Open Database", "space_group": "P-1", "cell": {"a": 8.092, "b": 8.868, "c": 10.115, "alpha": 86.99, "beta": 73, "gamma": 68.17}, "sites": [["Eu", "2i", 0.0648, 0.2931, 0.1004], ["H", "2i", 0.0674, 0.5331, 0.6205], ["H", "2i", 0.083, 0.3407, 0.3932], ["H", "2i", 0.084, 0.8106, 0.4228], ["H", "2i", 0.1614, 0.9504, 0.3946], ["H", "2i", 0.2045, 0.9522, 0.9782], ["H", "2i", 0.21, 0.2284, 0.5688], ["H", "2i", 0.2228, 0.5674, 0.2687], ["H", "2i", 0.2884, 0.0204, 0.869], ["H", "2i", 0.323, 0.2907, 0.4776], ["H", "2i", 0.3344, 0.8273, 0.1659], ["H", "2i", 0.3729, 0.8403, 0.6772], ["H", "2i", 0.3898, 0.6846, 0.6998], ["H", "2i", 0.3949, 0.5429, 0.1394], ["H", "2i", 0.4055, 0.1974, 0.2201], ["H", "2i", 0.4405, 0.6225, 0.376], ["H", "2i", 0.4485, 0.1115, 0.1004], ["H", "2i", 0.4692, 0.7886, 0.3542], ["C", "2i", 0.0324, 0.0253, 0.7055], ["C", "2i", 0.1274, 0.8759, 0.3513], ["C", "2i", 0.1506, 0.6562, 0.0977], ["C", "2i", 0.2733, 0.6205, 0.1897], ["C", "2i", 0.3011, 0.7636, 0.2442], ["C", "2i", 0.3537, 0.3845, 0.802], ["C", "2i", 0.4628, 0.699, 0.3075], ["O", "2i", 0.0128, 0.3756, 0.3411], ["O", "2i", 0.0179, 0.907, 0.7744], ["O", "2i", 0.0672, 0.5617, 0.0934], ["O", "2i", 0.1297, 0.7759, 0.0245], ["O", "2i", 0.1733, 0.062, 0.6817], ["O", "2i", 0.2117, 0.315, 0.5293], ["O", "2i", 0.2527, 0.024, 0.9583], ["O", "2i", 0.2598, 0.5323, 0.7919], ["O", "2i", 0.3099, 0.2995, 0.8977], ["O", "2i", 0.358, 0.1796, 0.1609], ["O", "2i", 0.453, 0.7445, 0.6736]]}}, "measured": ["Measured at an unlisted temperature: a = 8.092 Å, b = 8.868 Å, c = 10.115 Å, α = 86.99°, β = 73.00° and γ = 68.17° (Acta Crystallographica B, 2014; COD 2105773). The relaxed volume is 4.0% smaller. In the measured cell, the relaxed fractional coordinates put every atom but H within 0.16 Å of its measured place, and every H within 0.38 Å. A measured place of H is often rough, above all where it was found with X-rays, which hardly see H and put it too near the atom that it is bonded to."], "notes_on_the_results": {"notes": ["Through its 9 O, Eu shares an edge with 1 Eu. That count leaves out C.", "The strongest bonds, judged by their lengths, form layers and separate H₂O groups, and the shortest contact between those is H–O at 1.68 Å. Between atoms other than H it is O–O at 2.67 Å.", "Started from a learned potential's guess instead, DFT ends with 2 of the 72 atoms over 0.15 Å from the places that are given, by up to 0.22 Å for O. That is 18 meV higher for all 72 atoms together.", "The formation energy is relative to distorted bcc Eu (antiferromagnetic in r²SCAN+rVV10), H₂ molecules, graphite and O₂ molecules.", "Its Eu has a moment of about 6 μB, which marks it as trivalent, or nearly so. The real trivalent ion has no moment in its ground state, since its orbital moment, which is left out here, cancels its spin. r²SCAN+rVV10 also puts its one empty majority-spin 4f level at or just above the Fermi level, which closes any real gap or makes it far too narrow.", "The magnetic order is undecided, since the lowest states are too close to rank with confidence.", "The band gap is direct, at the zone-boundary point k = (0, 0.5, −0.5). Both edges of the gap belong to the majority spin. Here k is in the reciprocal axes of the conventional cell."]}, "run_times": {"relaxation_and_ground_state": ["The learned potential PET-OMat, first guess at the structure, which DFT may not use (72 atoms): 42 s on 4 vCPUs (AMD EPYC).", "r²SCAN+rVV10 single point, 45 runs (spin-polarised): from 23 s (72 atoms, 18 k-points) to 1.9 min (72 atoms, 96 k-points) on 16 vCPUs (AMD EPYC), summing to 37 min.", "r²SCAN+rVV10 relaxation, 9 runs (spin-polarised): from 63 s (72 atoms, 75 k-points, 2 steps) to 2.9 min (72 atoms, 36 k-points, 12 steps) on 16 vCPUs (AMD EPYC), summing to 15 min.", "r²SCAN+rVV10 single point with band energies, 2 runs (72 atoms, 80 k-points, spin-polarised): 1.8 min (bands at 54 k-points) and 2.3 min (bands at 156 k-points) on 16 vCPUs (AMD EPYC).", "Together these used 15 vCPU-hours."]}}